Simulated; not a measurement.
{"formula": "InGaO3", "space_group": "P6_3/mmc", "property": "an insulator's band gap by Slater's half-occupation idea, a semilocal stand-in for GW", "method": {"name": "the DFT-1/2 method, starting from the crystal as relaxed in r²SCAN", "program": "VASP 6.6.1; Quantum ESPRESSO 7.5 for the free atoms' tabulated potentials", "run_in": "PBEsol-1/2", "in_general": "Ferreira, Marques and Teles's method (2008) adds to PBEsol the change in an atom's potential on losing half an electron, cut off to give the widest gap. It is self-consistent, without spin–orbit coupling. Against Tran and Blaha's measured gaps (2017), ours average 0.3 eV too wide for 32 semiconductors (at worst 1.0), and too narrow for five wide-gap oxides (0.5), seven wide-gap halides (1.0), and copper(I) oxide and halides (0.9). Quantum ESPRESSO's atomic code gives that change in the potential, and VASP the levels. Our own scripts trim the change, add it to the PAW data, choose the shells and radii, and find the band edges.", "caveats": ["Its base functional and its rule for d shells were kept here partly because the alternatives overshot measured gaps further, and this crystal may have been among those compared."]}, "values": {"band_gap_in_PBEsol-1/2_in_eV": 3.92, "excess_of_the_least_direct_gap_over_the_band_gap_in_PBEsol-1/2_in_eV": 0.25}, "structure": {"cell": {"a": 3.321, "c": 12.045}, "sites": [["In", "2a", 0, 0, 0], ["Ga", "2c", "1/3", "2/3", 0.25], ["O", "2b", 0, 0, 0.25], ["O", "4f", "1/3", "2/3", 0.0875]], "relaxed_in": "r²SCAN", "starting_structure": "a measured one from the Crystallography Open Database"}, "notes_on_the_results": {"notes": ["Band gap in PBEsol-1/2, by VASP, on the structure that r²SCAN gave: 3.92 eV, indirect, from a point near k = (0.23, 0.01, 0) to Γ. The least direct gap is 4.17 eV, at a point near k = (0.03, 0, 0). Here k is in the reciprocal axes of the conventional cell.", "In plain PBEsol, the valence top's projection on the atoms' orbitals is 95% O p. Half an electron was taken from O 2p.", "The radius was scanned on a coarser k-mesh, where plain PBEsol gives a gap of 1.54 eV. With O 2p's potential cut off at 1.24, 1.45 and 1.70 Å, the gap is 3.69, 3.92 and 3.58 eV, so 1.43 Å was taken, at the peak of a curve through those.", "With the correction, the projection is 94% O p at the valence top, and 35% In s, 33% O s and 32% Ga s at the conduction bottom.", "Band gap in r²SCAN itself, by our DFT code in the ground state: 2.22 eV, indirect, from a point near k = (0.25, 0, 0) to Γ."]}, "run_times": {"this_calculation": ["VASP, PBEsol-1/2 ground state and band-edge search, with the coarser runs that choose the correction (10 atoms, 98 k-points): 3.0 min on 16 vCPUs (AMD EPYC)."]}}